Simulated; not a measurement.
{"formula": "Rb3Re2NCl10", "space_group": "I4/mmm", "property": "a calculation that gave no result", "of": {"calculation": "a fit to the energies of spin orders", "settings": {"transition": "Néel"}}, "method": {"name": "a fit to the energies of spin orders, for the crystal as relaxed in r²SCAN+rVV10", "program": "The DFT code for the ground state"}, "notes": ["The remaining notes are on the crystal's structure and ground state.", "Without a U, the gap in r²SCAN+rVV10 of a compound with moments on an open d shell can be several times too narrow.", "With spin–orbit coupling a gap in r²SCAN+rVV10 is usually too narrow, so it needn't be nearer the real one than the gap without.", "The magnetic orders were compared without spin–orbit coupling, which is strong on Re, and can change which is lowest.", "r²SCAN+rVV10 can choose the wrong magnetic order, or give one to a crystal that really has none."], "caution": "The crystal's structure or ground state is in some doubt; see the notes after the results.", "structure": {"cell": {"a": 7.084, "c": 17.338}, "sites": [["Rb", "2a", 0, 0, 0], ["Rb", "4d", 0, 0.5, 0.25], ["Re", "4e", 0, 0, 0.3964], ["N", "2b", 0, 0, 0.5], ["Cl", "4e", 0, 0, 0.2545], ["Cl", "16m", 0.2345, 0.2345, 0.3877]], "relaxed_in": "r²SCAN+rVV10", "starting_structure": "a calculated one, made by putting other elements into a structure from the Materials Project or the Crystallography Open Database and relaxing it with the learned potential PET-OMat"}, "ground_state": {"method": "r²SCAN+rVV10", "program": "dft", "energy_above_hull_meV_per_atom": 10, "magnetic_order": "antiferromagnetic"}, "notes_on_the_results": {"notes": ["The calculation in r²SCAN+rVV10 gave no ordering temperature. The couplings were to be fitted to the energies of collinear orders. 10 runs were made, in cells of up to 32 atoms, of which 4 are left out, for moments that changed their sizes or directions. The k-meshes have 15 to 32 points. That leaves too few to fix the couplings, so there are no values. Spins that turn over or change size with their order don't follow a Heisenberg model.", "The remaining notes are on the crystal's structure and ground state.", "The ground state's band edges weren't searched for again with spin–orbit coupling, so its gap with that may be too wide."]}, "run_times": {"this_calculation": ["r²SCAN+rVV10 single point, 11 runs (32 atoms, spin-polarised): from 6 s to 19 s (both of those: 16 k-points) on 16 vCPUs, summing to 2.8 min.", "r²SCAN+rVV10 single point, 2 runs (16 atoms, 32 k-points, spin-polarised): 33 to 59 s each on 4 vCPUs (Intel Xeon).", "Together these used 50 vCPU-minutes."]}}